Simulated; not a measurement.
{"fragment": "MoNI", "formula": "MoNI", "face": "β-Mo₂N(001)", "about": "Part of a network of reactions for the thermal atomic layer deposition of Mo2N on itself. The slab was cut from the crystal at rev-vdW-DF2's lattice (a = 4.244, c = 7.987 Å), and is 10.3 Å thick, with its lowest 67% of atoms held and Mo and N outermost. In rev-vdW-DF2 it had the lowest surface energy of 12 endings with the film's own formula, of 8 low-index faces that aren't polar, each in its smallest cell. In rev-vdW-DF2's tests of this slab with Cl, CO and an adatom, a finer k-mesh than the energies' moved an energy of adsorption by up to 0.03 eV (1.3%), a wider cell (where the site was the same) by 0.01 eV (0.4%), and more held layers by 0.01 eV (0.6%), where the percentages are of those energies' mean size. In rev-vdW-DF2 3.5% of the bulk crystal's phonon modes are imaginary, down to 125i cm⁻¹, so it may distort, though this slab didn't. By that functional's static energies this ending would take up more N wherever the film is stable, so a lone fragment here binds to a face that would probably be partly covered. Vibrations are taken on a rigid slab, so by the reduced mass the stretch of a bond to one of its N, other than H's, can be a quarter or more too low. The film is taken to be this form of the crystal, though it may grow in another, or be amorphous.", "method": "Plane-wave PAW DFT. rev-vdW-DF2 made the structures and vibrations, from starts that learned potentials proposed, and r²SCAN+rVV10, optB88-vdW and RPBE are single points on those structures. optB88-vdW is close kin to rev-vdW-DF2, so their agreement shows little, and RPBE has no dispersion, so it binds large fragments too weakly. A star marks what is adsorbed. Each fragment is alone in its cell on a clean face, where a film that grows is crowded and rough. Energies are electronic, with no zero-point energy unless they say so. The slab is Mo72N36, with its lowest 72 atoms held, in a cell of 1.08 nm² by 27.5 Å, with a dipole correction. Its k-mesh is 2×2 shifted for structures and 3×3 shifted for energies, which are extrapolated from a Gaussian smearing of 0.2 eV. Each energy had a search for lower electronic states. rev-vdW-DF2's also tested for a magnet, and the other methods have spin only where it found one. Free molecules and solids were relaxed in rev-vdW-DF2 too, in cells and meshes of their own, and each method has one cutoff for them and the slab. Atoms count as bonded within 1.22 times the sum of their covalent radii plus 0.1 Å, and hollows of different stacking aren't told apart. Wavenumbers are with the slab held still, so by the reduced mass the stretch of a bond to one of its atoms is too low, by up to about half where that atom is much the lighter.", "search": "The learned potential PET-MAD relaxed 112 starts, which were made by docking it at random sites. It then tried 64 changes to the lowest. Another learned potential relaxed 144 more starts. DFT relaxed 5 of the proposed structures.", "known_errors": ["Against 9 binding energies of H, O and small molecules on Ru, Rh and Ir, derived from measurements, the mean absolute error was 0.33 eV (29% of the mean size) in rev-vdW-DF2, 0.49 (43%) in r²SCAN+rVV10, 0.33 (29%) in optB88-vdW and 0.29 (25%) in RPBE. In rev-vdW-DF2, all of them were too strong. RPBE's error is mostly that of NH₃ and two alkanes, which it binds too weakly or not at all. In rev-vdW-DF2, 7 differences between them of over 0.2 eV (0.61 on average) were 25% off, and 100% had the right sign. So rev-vdW-DF2 missed our pass mark (0.2 eV and 25%, with differences under 50% off and 85% right in sign). Trends between faces are barely tested. No measured case had a halogen, a precursor or a large ligand, or was on Mo or a compound.", "In all 26 whole reactions that were checked against tabulated enthalpies (of metal halides, carbonyls and RuO₄), all four methods put the way from the gaseous precursor to the film too far uphill, by a mean 1.6 to 1.9 eV a molecule (47% to 57% of the mean size). Their spread doesn't show this error, and how it's shared among the steps is unknown.", "A random 75 early fragments were searched again, about three times as hard and from another seed. In rev-vdW-DF2 that found a state over 0.1 eV lower (3% of a mean formation energy) in 6 of them, by at most 0.8 eV. The larger ones among them had had about 50 to 65 starts on PET-MAD, where later ones have 112."], "first_starts_that_became_something_else_on_PET-MAD": {"MoN* + I*": 3, "Mo* + I* + N*": 2}, "formation_energy_eV": {"reaction": "Mo(solid) + HI(g) + NH3(g) → MoNI* + 2 H2(g)", "rev-vdW-DF2": -1.46, "r²SCAN+rVV10": -1.56, "optB88-vdW": -1.65, "RPBE": -0.68, "range": "0.97 eV, 73% of their mean size (0.19 eV without RPBE)", "signs": "agree"}, "in_rev-vdW-DF2": {"bonded": "Mo to 4 Mo; I to 1 Mo; N to 1 Mo", "bonds_to_the_slab_Å": {"Mo1–Mo(s)": [2.67, 2.67, 2.74, 2.89], "I2–Mo(s)": [2.89], "N3–Mo(s)": [1.99]}, "own_bonds_Å": {"Mo1–I2": 2.79, "Mo1–N3": 1.77}, "bader_charge_e": -0.73, "bader_charges_e": {"Mo1": 0.71, "I2": -0.45, "N3": -1.0}, "work_function_eV": {"clean": 4.15, "with_it": 4.47}, "d_band_centre_of_the_bonded_atoms_when_clean_eV": -0.3, "largest_move_of_a_slab_atom_Å": 0.15, "wavenumbers_cm-1": "42 59 101 112 148 218 279 460 803", "poses_and_their_eV_above_it_on_the_structures_mesh": [["Mo to 4 Mo; I to 1 Mo; N to 1 Mo", 0.0], ["Mo to 4 Mo; I to 1 Mo; N to 1 Mo", 0.25], ["Mo to 4 Mo; I to 2 Mo; N to 2 Mo", 0.26], ["Mo to 4 Mo; I to 2 Mo; N to 2 Mo", 0.33], ["Mo to 4 Mo; N to 2 Mo", 0.34]], "structure_Å": "Mo1 0.00 0.00 1.57; I2 -1.84 -1.83 2.58; N3 1.25 1.24 1.74; Mo(s) 1.47 1.46 -0.22; Mo(s) -1.58 -1.57 -0.28; Mo(s) 1.36 -1.45 -0.21; Mo(s) -1.44 1.37 -0.21"}, "run_times": ["a search for a fragment's poses with the learned potential PET-MAD (111 atoms): 685 s on 16 vCPUs (AMD EPYC).", "relaxations with a learned potential, and not DFT (111 atoms): 19 s on one shared H100.", "rev-vdW-DF2 relaxation of a slab, 6 runs (108 to 111 atoms): 56 to 1,524 s each on 16 vCPUs (AMD EPYC, Intel Xeon).", "rev-vdW-DF2 single point on a slab, with a search for lower electronic states, 3 runs (108 to 111 atoms): 31 to 1,487 s each on 16 vCPUs (AMD EPYC, Intel Xeon).", "r²SCAN+rVV10 single point on a slab, with a search for lower electronic states, 2 runs (108 to 111 atoms): 227 to 837 s each on 16 vCPUs (AMD EPYC, Intel Xeon).", "optB88-vdW single point on a slab, with a search for lower electronic states, 2 runs (108 to 111 atoms): 95 to 109 s each on 16 vCPUs (AMD EPYC, Intel Xeon).", "RPBE single point on a slab, with a search for lower electronic states, 2 runs (108 to 111 atoms): 71 to 122 s each on 16 vCPUs (AMD EPYC, Intel Xeon).", "rev-vdW-DF2 force constants of an adsorbate by finite differences in the DFT code (111 atoms): 582 s on 16 vCPUs (Intel Xeon)."]}